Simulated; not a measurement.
{"formula": "K2PrI5", "space_group": "Pnma", "property": "band gap", "method": {"name": "HSE06, without phonons or spin–orbit coupling, but for the values that name the coupling", "program": "our DFT code", "known_error": "In our tests on six semiconductors with 4f electrons in the core, HSE06's gap was narrower than the measured one, mostly an edge of absorption, by 0.35 eV on average and by up to 0.6."}, "notes": ["Real 4f levels can lie within the gap, and absorb light below it.", "Coordinates of k are in the reciprocal axes of the conventional cell.", "The remaining notes are on the crystal's structure and ground state.", "Pr is calculated as trivalent, with its 4f electrons held in the core, so their moment and levels are left out. Its PAW file is pslibrary's, regenerated with an added f projector that was set by agreement with VASP.", "The ground state's values with spin–orbit coupling are our DFT code's without it, plus the changes that VASP finds in r²SCAN, since our DFT code can't add it with our PAW files that hold 4f electrons in the core."], "caution": "The crystal's structure or ground state is in some doubt; see the notes after the results.", "structure": {"cell": {"a": 14.179, "b": 9.82, "c": 9.051}, "sites": [["K", "8d", 0.1727, 0.0048, 0.0622], ["Pr", "4c", 0.0067, 0.25, 0.5834], ["I", "4c", 0.0048, 0.25, 0.941], ["I", "4c", 0.1863, 0.25, 0.3701], ["I", "4c", 0.2876, 0.25, 0.8373], ["I", "8d", 0.0776, 0.5471, 0.6736]], "relaxed_in": "r²SCAN+rVV10", "starting_structure": "a calculated one from the Materials Project"}, "values": {"band_gap_eV": 3.87, "gap_type": "indirect", "valence_top_at": "Γ", "conduction_bottom_at": "zone-boundary point k = (0, 0, 0.5)", "least_direct_gap_eV": 3.96, "least_direct_gap_at": "Γ", "band_gap_with_spin_orbit_eV": 3.57, "least_direct_gap_with_spin_orbit_eV": 3.65}, "ground_state": {"method": "r²SCAN+rVV10", "program": "our DFT code", "energy_above_hull_meV_per_atom": 0, "band_gap_eV": 3.29, "band_gap_with_spin_orbit_eV": 2.99, "magnetic_order_without_4f_moments": "none"}, "notes_on_the_results": {"notes": ["The gap with spin–orbit coupling is HSE06's, less the 0.30 eV that the coupling takes from the gap in VASP's r²SCAN on this structure. That is only an estimate, and may be too wide, since VASP's band edges weren't searched for. The least direct gap with it is estimated in the same way. The coupling can't be added in our DFT code, since our PAW files with 4f electrons in the core are only scalar-relativistic.", "The remaining notes are on the crystal's structure and ground state.", "The ground state's band edges weren't searched for again with spin–orbit coupling, so its gap with that may be too wide."]}, "run_times": {"this_property": ["Our DFT code, HSE06 single point with band energies (32 atoms, 4 k-points, bands at 6 k-points): 9.2 min on 32 vCPUs (AMD EPYC)."]}}